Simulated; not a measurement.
{"material": "amorphous SiO₂/largely crystalline HfO₂ with an oxide layer of 50% Be and 50% P", "family": "dipole layers between amorphous silica and largely crystalline hafnia", "design": {"dopant": "Be", "codopant": "P", "share": 50}, "added_cations_1e14_per_cm2": {"Be": 3.63, "P": 3.63}, "method": "Learned potentials made this structure. NEP89 quenched the two films, and PET-MAD relaxed them, and then, with every mass set to 25 u, melted the middle of the stack at 5000 K, held it at 3200 K for 4.5 ps, cooled it to 1400 K in 9 ps and then to 100 K, and relaxed it. r²SCAN at 500 eV (PAW, Γ point, dipole correction) then relaxed it for up to 12 steps, towards 0.12 eV/Å. Atoms tagged 0 stayed where the potentials put them, and those tagged 2 moved as one body. The undoped stacks' and crystalline oxides' values were calculated beforehand in the DFT code, with the same PAW files. A threshold shift is the vacuum step of a blank, which is the same stack with a layer of HfO₂, less this stack's. In trials with P alone, no chain of bonds joined the silica to the hafnia in 3 of 16 cells. The shift of such a cell is that of two separate faces with the oxide between them, and not of a bonded gate stack.", "check_against_measurements": "This method missed its check: for six elements, differences between mean shifts were 0.32 V off, where 0.25 was allowed and predicting no change gives 0.44. That supports a large change's direction, and not its size. The other quantities are unchecked. No measured shift was compared for Be. No measured shift was compared for P.", "limits": "There is no silicon channel, gate metal or fixed charge, and the layer was put at the interface by hand. The potentials have no explicit long-range electrostatics. PET-MAD's energies favour large dipoles more than r²SCAN's do, so it probably exaggerates differences between layers. The slab's free faces can set its gap. The melt's height is fixed by an assumed volume for each oxide, which the added thickness mostly repeats.", "note": "This is one small glass. Its step scatters from glass to glass by 0.6 to 1.2 V, depending on the layer, so only the mean of many is a prediction. A state's shares are as the DFT code divides it among the atoms, and another division would give other shares.", "zero_of_the_shifts": "The blank only adds HfO₂ to HfO₂, which should shift nothing, yet its vacuum step lies 0.26 ± 0.05 V from that of the stack with no layer, for an unknown cause. So the zero of these shifts is unsure by about that much, and those from the blank were mostly more negative than the measured ones. This layer's mean shift is negative from the blank and positive from the stack with no layer, so the calculation doesn't show which way it moves a threshold.", "threshold_shift_of_all_cells_V": {"mean": -0.254, "standard_error": 0.106, "cells": 126, "mean_from_the_stack_with_no_layer": 0.026}, "r2SCAN": {"vacuum_step_hafnia_less_silica_eV": -1.552, "slab_gap_eV": 3.593, "highest_filled_state_shares": {"O": 0.96, "Si": 0.0, "Hf": 0.04, "Be": 0.0, "P": 0.0}, "lowest_empty_state_shares": {"O": 0.42, "Si": 0.0, "Hf": 0.57, "Be": 0.0, "P": 0.0}, "threshold_shift_V": -0.144, "largest_force_left_eV_per_angstrom": 0.084, "dopants": {"Be": {"effective_coordination_number": 2.93, "oxygen_bond_angstrom": 1.546, "share_of_its_oxygens_on_Si": 0.33, "share_of_its_oxygens_on_Hf": 0.25}, "P": {"effective_coordination_number": 4.09, "oxygen_bond_angstrom": 1.553, "share_of_its_oxygens_on_Si": 0.12, "share_of_its_oxygens_on_Hf": 0.59}}, "Si_O_Si_bridges": 44, "oxygens_on_one_Si": 8, "O_O_bonds": 0}, "structure_from_the_learned_potentials": {"cell_angstrom": [10.5, 10.5, 29.0], "elements": "O O O O O Si Si O O O O O O O Si O O Si O O O Si Si Si Si O O Si O O O Si O Si O O O O O O O Si O O O Si O Si O O Si Si O O Si O Si O O Si Si O O O Si O Si O O Si O Si O O O O Hf Hf O Hf Hf O O O O O O O O Hf O O Hf Hf O Hf O Hf Hf O O O Hf O Hf Hf O Hf O Hf O O O O Hf O Hf Hf O Hf O Hf O Hf O O O O O O O O O O O O O O O Hf Hf Hf O O Be O O Be O O P P O O P Be O O P O O Be O O O O", "tags": "0001000011000001111000010111010011111001001001101011111011010011100111102112122122111112222121222111112112221121221212221112111222121122212121121111111111111111111111", "positions_angstrom": [[8.595, 2.858, 5.254], [7.49, 2.323, 7.565], [4.572, 2.184, 7.849], [5.542, 4.609, 11.485], [8.938, 7.068, 8.506], [7.246, 3.088, 6.156], [4.482, 1.883, 6.26], [7.182, 4.684, 6.438], [7.587, 3.189, 11.666], [3.445, 0.607, 9.788], [0.291, 10.341, 7.919], [3.583, 8.041, 5.802], [9.866, 8.601, 6.213], [5.073, 6.066, 6.367], [10.054, 2.414, 5.856], [9.873, 4.456, 11.561], [0.978, 6.036, 12.651], [4.837, 1.29, 9.205], [3.227, 4.046, 12.463], [5.875, 2.416, 5.576], [7.478, 7.368, 6.404], [3.532, 6.531, 6.406], [8.811, 2.454, 8.487], [0.096, 6.97, 13.694], [6.568, 6.095, 6.941], [8.671, 3.789, 9.344], [1.862, 8.949, 10.492], [3.876, 2.958, 13.502], [2.935, 6.519, 7.927], [3.493, 5.163, 10.006], [10.207, 0.818, 5.519], [3.209, 9.513, 6.39], [4.246, 3.61, 14.936], [0.385, 8.588, 11.099], [2.395, 0.315, 15.786], [0.708, 0.307, 13.661], [8.989, 1.155, 9.391], [2.65, 5.409, 5.593], [6.499, 6.269, 8.562], [5.463, 2.337, 10.244], [4.184, 0.282, 6.015], [2.167, 3.931, 6.134], [1.058, 5.291, 9.8], [8.343, 9.506, 8.031], [10.048, 2.59, 7.467], [7.643, 6.862, 9.534], [6.616, 8.399, 18.348], [9.527, 10.202, 8.929], [7.882, 5.806, 10.72], [0.786, 3.398, 5.43], [4.023, 5.108, 11.518], [1.665, 1.124, 14.597], [9.871, 9.59, 10.377], [4.436, 8.65, 10.158], [0.346, 5.681, 11.193], [2.064, 4.099, 7.768], [3.159, 9.492, 9.614], [9.08, 6.586, 14.003], [1.741, 9.798, 5.795], [8.446, 4.291, 10.85], [8.673, 8.107, 7.237], [3.147, 9.31, 7.992], [10.307, 7.14, 10.736], [2.809, 1.797, 13.69], [5.911, 9.374, 10.276], [3.262, 2.797, 5.729], [2.335, 5.307, 8.839], [7.078, 8.254, 10.114], [5.874, 0.028, 9.086], [5.98, 3.05, 11.574], [0.114, 8.507, 12.785], [0.245, 10.005, 6.329], [4.061, 2.864, 23.679], [9.2, 3.444, 16.14], [10.058, 1.452, 17.385], [1.62, 2.863, 23.74], [3.505, 1.679, 19.764], [2.769, 4.612, 23.314], [9.269, 8.112, 21.725], [6.671, 0.593, 18.244], [0.181, 6.362, 22.215], [9.31, 9.868, 23.675], [5.196, 6.458, 20.028], [2.681, 3.472, 19.382], [3.885, 8.3, 17.366], [8.301, 0.028, 19.314], [2.499, 6.145, 19.696], [9.309, 2.867, 23.678], [6.868, 2.865, 23.732], [2.768, 1.112, 23.313], [6.549, 1.115, 21.914], [7.237, 2.386, 17.968], [8.015, 4.614, 23.306], [4.603, 8.225, 19.332], [1.62, 9.861, 23.738], [0.182, 2.864, 22.209], [9.272, 1.121, 21.722], [4.226, 4.826, 19.332], [10.258, 1.02, 19.37], [5.801, 9.735, 20.127], [0.741, 2.317, 15.296], [0.88, 3.599, 17.38], [2.768, 8.111, 23.315], [4.068, 6.66, 14.882], [1.116, 7.899, 19.346], [5.43, 6.365, 22.205], [6.545, 4.615, 21.915], [8.016, 8.114, 23.307], [5.055, 2.94, 20.041], [7.806, 8.644, 20.047], [4.021, 1.115, 21.728], [6.679, 9.955, 14.23], [6.869, 6.365, 23.731], [4.062, 9.867, 23.685], [0.985, 4.64, 19.142], [4.02, 8.118, 21.728], [2.242, 7.05, 16.541], [8.018, 1.115, 23.305], [1.297, 1.114, 21.924], [0.184, 9.862, 22.208], [10.424, 6.27, 20.095], [7.713, 4.254, 17.289], [0.157, 2.835, 20.064], [5.431, 2.864, 22.206], [3.457, 5.51, 17.256], [2.83, 9.1, 19.564], [7.856, 6.544, 20.126], [1.295, 4.615, 21.928], [1.622, 6.362, 23.746], [4.064, 6.365, 23.682], [0.231, 9.706, 20.117], [6.869, 9.865, 23.733], [9.38, 7.867, 18.804], [0.916, 6.279, 17.785], [9.266, 4.62, 21.723], [4.018, 4.618, 21.725], [9.31, 6.364, 23.687], [4.504, 0.687, 18.276], [1.297, 8.109, 21.926], [2.762, 10.097, 17.552], [5.43, 9.865, 22.209], [4.947, 5.08, 15.957], [1.825, 0.94, 18.791], [6.546, 8.116, 21.916], [5.758, 9.646, 13.055], [6.232, 6.725, 13.623], [4.038, 6.537, 12.338], [7.34, 7.626, 17.234], [9.243, 4.776, 18.753], [6.084, 10.087, 11.68], [8.936, 6.315, 19.066], [7.646, 9.512, 15.28], [5.698, 4.567, 17.805], [1.316, 8.701, 17.458], [4.782, 7.177, 13.565], [10.217, 9.739, 13.782], [5.272, 2.391, 12.872], [9.082, 9.63, 14.808], [10.466, 2.702, 16.569], [7.376, 10.376, 16.532], [1.082, 7.195, 14.944], [7.588, 6.469, 14.567], [4.587, 8.664, 13.441], [7.406, 8.011, 15.727], [8.035, 6.317, 17.668], [6.975, 5.223, 15.594]]}, "structure_after_r2SCAN": {"cell_angstrom": [10.5, 10.5, 29.0], "elements": "O O O O O Si Si O O O O O O O Si O O Si O O O Si Si Si Si O O Si O O O Si O Si O O O O O O O Si O O O Si O Si O O Si Si O O Si O Si O O Si Si O O O Si O Si O O Si O Si O O O O Hf Hf O Hf Hf O O O O O O O O Hf O O Hf Hf O Hf O Hf Hf O O O Hf O Hf Hf O Hf O Hf O O O O Hf O Hf Hf O Hf O Hf O Hf O O O O O O O O O O O O O O O Hf Hf Hf O O Be O O Be O O P P O O P Be O O P O O Be O O O O", "tags": "0001000011000001111000010111010011111001001001101011111011010011100111102112122122111112222121222111112112221121221212221112111222121122212121121111111111111111111111", "positions_angstrom": [[8.595, 2.858, 5.254], [7.49, 2.323, 7.565], [4.572, 2.184, 7.849], [5.683, 4.653, 11.254], [8.938, 7.068, 8.506], [7.246, 3.088, 6.156], [4.482, 1.883, 6.26], [7.182, 4.684, 6.438], [7.724, 3.226, 11.631], [3.522, 0.637, 9.788], [0.291, 10.341, 7.919], [3.583, 8.041, 5.802], [9.866, 8.601, 6.213], [5.073, 6.066, 6.367], [10.054, 2.414, 5.856], [9.968, 4.548, 11.604], [1.191, 6.158, 12.584], [4.907, 1.297, 9.176], [3.511, 4.363, 12.585], [5.875, 2.416, 5.576], [7.478, 7.368, 6.404], [3.532, 6.531, 6.406], [8.811, 2.454, 8.487], [0.414, 7.156, 13.652], [6.568, 6.095, 6.941], [8.772, 3.808, 9.334], [1.934, 8.99, 10.448], [4.123, 3.16, 13.497], [2.935, 6.519, 7.927], [3.482, 5.219, 10.025], [10.207, 0.818, 5.519], [3.209, 9.513, 6.39], [4.514, 3.685, 14.981], [0.474, 8.661, 11.063], [2.733, 0.68, 15.61], [0.945, 0.517, 13.575], [8.97, 1.151, 9.386], [2.65, 5.409, 5.593], [6.499, 6.269, 8.562], [5.601, 2.321, 10.191], [4.184, 0.282, 6.015], [2.167, 3.931, 6.134], [1.048, 5.346, 9.771], [8.343, 9.506, 8.031], [10.048, 2.59, 7.467], [7.653, 6.865, 9.525], [7.099, 8.824, 18.202], [9.527, 10.202, 8.929], [7.978, 5.836, 10.707], [0.786, 3.398, 5.43], [4.22, 5.267, 11.445], [1.92, 1.398, 14.42], [9.918, 9.638, 10.379], [4.507, 8.7, 10.135], [0.432, 5.769, 11.197], [2.064, 4.099, 7.768], [3.227, 9.532, 9.595], [9.414, 6.786, 14.022], [1.741, 9.798, 5.795], [8.575, 4.338, 10.834], [8.673, 8.107, 7.237], [3.147, 9.31, 7.992], [10.355, 7.216, 10.762], [3.026, 2.016, 13.447], [5.98, 9.423, 10.201], [3.262, 2.797, 5.729], [2.335, 5.307, 8.839], [7.11, 8.262, 10.106], [5.908, 0.022, 8.963], [6.127, 3.108, 11.469], [0.351, 8.668, 12.744], [0.245, 10.005, 6.329], [4.609, 3.354, 23.47], [9.645, 3.908, 15.968], [10.499, 1.905, 17.208], [2.168, 3.354, 23.53], [3.996, 2.14, 19.567], [3.317, 5.103, 23.104], [9.817, 8.603, 21.516], [7.14, 1.031, 18.088], [0.729, 6.852, 22.006], [9.858, 10.358, 23.466], [5.714, 6.926, 19.829], [3.174, 3.932, 19.188], [4.396, 8.735, 17.171], [8.81, 0.459, 19.108], [2.998, 6.642, 19.503], [9.857, 3.357, 23.468], [7.416, 3.355, 23.523], [3.316, 1.603, 23.104], [7.097, 1.605, 21.705], [7.761, 2.81, 17.834], [8.563, 5.104, 23.097], [5.1, 8.688, 19.138], [2.168, 10.351, 23.529], [0.73, 3.355, 22.0], [9.82, 1.611, 21.512], [4.718, 5.285, 19.192], [10.758, 1.486, 19.173], [6.307, 10.237, 19.92], [1.09, 2.683, 15.07], [1.368, 4.02, 17.138], [3.316, 8.602, 23.106], [4.48, 6.777, 14.699], [1.618, 8.365, 19.14], [5.978, 6.855, 21.996], [7.093, 5.105, 21.706], [8.564, 8.604, 23.098], [5.549, 3.39, 19.861], [8.336, 9.096, 19.835], [4.569, 1.605, 21.518], [6.94, 10.304, 14.049], [7.417, 6.856, 23.521], [4.61, 10.357, 23.475], [1.485, 5.092, 18.908], [4.568, 8.609, 21.519], [2.73, 7.444, 16.351], [8.566, 1.605, 23.095], [1.845, 1.604, 21.714], [0.732, 10.352, 21.999], [10.941, 6.728, 19.89], [8.166, 4.67, 17.131], [0.668, 3.303, 19.855], [5.979, 3.355, 21.997], [3.916, 5.906, 17.134], [3.331, 9.578, 19.359], [8.39, 7.001, 19.948], [1.843, 5.106, 21.718], [2.17, 6.852, 23.536], [4.612, 6.855, 23.472], [0.739, 10.167, 19.91], [7.417, 10.356, 23.524], [9.884, 8.3, 18.558], [1.404, 6.708, 17.579], [9.814, 5.111, 21.513], [4.566, 5.109, 21.516], [9.858, 6.854, 23.477], [4.983, 1.152, 18.076], [1.845, 8.599, 21.717], [3.266, 10.544, 17.354], [5.978, 10.356, 22.0], [5.294, 5.238, 15.851], [2.317, 1.394, 18.584], [7.094, 8.606, 21.707], [5.978, 9.884, 12.949], [6.626, 6.971, 13.389], [4.42, 6.742, 12.154], [7.703, 8.0, 17.065], [9.761, 5.233, 18.542], [6.208, 10.241, 11.536], [9.44, 6.761, 18.859], [7.884, 9.855, 15.118], [6.14, 4.909, 17.673], [1.841, 9.116, 17.258], [5.159, 7.357, 13.391], [10.471, 9.942, 13.683], [5.476, 2.561, 12.835], [9.326, 9.899, 14.67], [10.901, 3.137, 16.367], [7.665, 10.788, 16.333], [1.494, 7.448, 14.803], [7.895, 6.667, 14.392], [4.892, 8.838, 13.376], [7.601, 8.38, 15.58], [8.459, 6.732, 17.493], [7.298, 5.51, 15.432]]}, "run_times": ["melt and quench of 2 cells with the learned potential PET-MAD, 64 runs (166 atoms): 2,256 to 5,092 s each on 4 vCPUs (AMD EPYC, Intel Xeon).", "r²SCAN relaxation, 126 runs (166 atoms): 120 to 810 s each on 16 vCPUs (AMD EPYC, Intel Xeon).", "HSE06 single point, 4 runs (166 atoms): 592 to 668 s each on 16 vCPUs (AMD EPYC, Intel Xeon)."]}